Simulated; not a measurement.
{"formula": "Sr4CrTaO8", "space_group": "Cmmm", "property": "dielectric response", "method": {"name": "r²SCAN+U (U = 1 eV on Cr) finite displacements for the vibrations and the Born charges, by forces and Berry phases, and HSE06 perturbation theory for the electronic permittivity, at 0 K, in its magnetic order and averaged over that order's domains", "program": "dft", "known_error": "In our tests of this method on magnetic insulators in which HSE06 gave a value, most of them with a U, the electronic permittivity was typically 5% from the measured one (12 crystals, whose mean errors reached 10%), and the static one typically 7% (15, many measured at room temperature, whose mean errors reached 21%)."}, "notes": ["Perturbation theory here doesn't take r²SCAN with spin, so the electronic permittivity is HSE06's, on the same structure.", "The indices and the reflectance, at normal incidence, hold well below the gap and above the vibrations, and the polarisability is by Clausius and Mossotti's relation. A single permittivity is a mean over directions, and the single index and the reflectance follow from the mean electronic permittivity. The principal indices are listed lowest first, and the birefringence is their spread.", "Tensors have x along a and y in the plane of a and b, and a Born tensor is that of the atom at its site's listed position, with a row for each direction of the field. An element's sites are numbered in the structure's order.", "The listed frequencies are harmonic, at Γ and transverse, with each degenerate set given once. Stability away from Γ wasn't calculated.", "The values leave out spin–orbit coupling.", "The remaining notes are on the crystal's structure and ground state.", "In our tests on oxides, the gap in r²SCAN with a U missed measured ones by 0.5 eV on average, and was about as often too wide as too narrow.", "r²SCAN+U can choose the wrong magnetic order, or give one to a crystal that really has none."], "values": {"static_permittivity": 18.1, "electronic_permittivity": 3.95, "ionic_permittivity": 14.1, "refractive_index": 1.99, "principal_refractive_indices": [1.979, 1.99, 1.993], "birefringence": 0.013, "reflectance_below_the_gap": 0.109, "electronic_polarisability_Å3_per_formula_unit": 23.0, "static_permittivity_tensor": [[20.8, 0, 0], [0, 13.3, 0], [0, 0, 20.1]], "electronic_permittivity_tensor": [[3.97, 0, 0], [0, 3.92, 0], [0, 0, 3.96]], "born_charges_e": [{"site": "Sr1", "mean": 2.46, "tensor": [[2.31, 0, 0], [0, 2.7, 0], [0, 0, 2.38]]}, {"site": "Sr2", "mean": 2.49, "tensor": [[2.45, 0, 0], [0, 2.67, 0], [0, 0, 2.36]]}, {"site": "Cr", "mean": 3.4, "tensor": [[3.5, 0, 0], [0, 3.16, 0], [0, 0, 3.54]]}, {"site": "Ta", "mean": 6.67, "tensor": [[7.19, 0, 0], [0, 5.77, 0], [0, 0, 7.04]]}, {"site": "O1", "mean": -2.36, "tensor": [[-1.96, 0, 0], [0, -3.19, 0], [0, 0, -1.94]]}, {"site": "O2", "mean": -2.5, "tensor": [[-1.89, 0, 0], [0, -3.7, 0], [0, 0, -1.91]]}, {"site": "O3", "mean": -2.56, "tensor": [[-3.12, 0, -1.39], [0, -1.47, 0], [-1.41, 0, -3.09]]}], "infrared_active_frequencies_cm-1": [97, 110, 139, 143, 147, 181, 210, 223, 235, 238, 263, 323, 335, 387, 402, 407, 445, 506, 632, 634], "permittivity_that_each_adds": [0.33, 0.91, 0.01, 2.88, 2.04, 0.52, 0.62, 1.13, 0.81, 0.35, 0.02, 0.85, 0.77, 1.54, 0.15, 0.11, 0.05, 0.22, 0.42, 0.42], "other_optical_frequencies_cm-1": [70, 93, 108, 116, 119, 144, 167, 204, 206, 257, 259, 314, 398, 405, 454, 495, 602, 703, 866], "highest_polar_longitudinal_frequency_cm-1": 769}, "structure": {"cell": {"a": 5.545, "b": 12.671, "c": 5.537}, "sites": [["Sr", "4i", 0, 0.3515, 0], ["Sr", "4j", 0, 0.145, 0.5], ["Cr", "2a", 0, 0, 0], ["Ta", "2c", 0.5, 0, 0.5], ["O", "4i", 0, 0.1602, 0], ["O", "4j", 0, 0.3404, 0.5], ["O", "8o", 0.2501, 0, 0.2513]], "relaxed_in": "r²SCAN+U (U = 1 eV on Cr)", "starting_structure": "a guess, made by putting other elements into another crystal's structure, and relaxing or resizing it with learned potentials"}, "ground_state": {"method": "r²SCAN+U", "program": "dft", "energy_above_hull_meV_per_atom": 0, "magnetic_order": "antiferromagnetic"}, "notes_on_the_results": {"notes": ["Of the 14.1 that the ions add to the mean permittivity, 2.88 comes from the vibration at 143 cm⁻¹ (kinetic energy 58% Sr and 27% O), 2.04 from that at 147 cm⁻¹ (65% Sr and 22% O) and 1.54 from that at 387 cm⁻¹ (53% O and 42% Cr). The lowest vibration that adds 0.1 or more is at 97 cm⁻¹ (85% Sr and 13% Ta), and adds 0.33. The polar vibrations' mean frequency, weighted by what each adds and taken over inverse squares, is 177 cm⁻¹.", "The lowest optical vibration's kinetic energy is 50% Sr and 50% O, and the highest one's 100% O.", "The structure's symmetry forbids piezoelectricity.", "For comparison, the crystal was relaxed again and calculated wholly in PBEsol, with a U of 2.8 eV on Cr. Its volume there is 1.6% smaller. Its gap on the k-mesh is then 2.93 eV. That gives a mean electronic permittivity of 4.65 and a static one of 20.3, with the lowest vibration at 51 cm⁻¹. That relaxation, and any run in PBEsol with phonons or Berry phases, count in this record's times, but not in its values."]}, "run_times": {"this_property": ["r²SCAN+U finite-difference Γ-point phonons with their ground state (28 atoms, 24 k-points, spin-polarised): 10 min on 16 vCPUs (AMD EPYC).", "r²SCAN+U single point with Berry-phase polarisation, 27 runs (28 atoms, 36 k-points, spin-polarised): 12 to 35 s each on 16 vCPUs, summing to 11 min.", "HSE06 single point (28 atoms, 12 k-points, spin-polarised): 43 s on 16 vCPUs (AMD EPYC).", "HSE06 DFPT permittivity and Born charges with their ground state (28 atoms, 12 k-points, further k-points of its own for the field's response, spin-polarised): 8.0 min on 32 vCPUs (AMD EPYC).", "PBEsol+U single point (28 atoms, 24 k-points, spin-polarised): 25 s on 4 vCPUs (AMD EPYC).", "PBEsol+U single point (28 atoms, 120 k-points, spin-polarised): 21 s on 16 vCPUs (AMD EPYC).", "PBEsol+U relaxation (28 atoms, 24 k-points, spin-polarised, 5 steps): 16 s on 16 vCPUs (AMD EPYC).", "PBEsol+U single point with band energies, 2 runs (28 atoms, 120 k-points, spin-polarised): 40 s (bands at 48 k-points) and 47 s (bands at 81 k-points) on 16 vCPUs (AMD EPYC).", "PBEsol+U DFPT Γ-point phonons, permittivity and Born charges with their ground state (28 atoms, 36 k-points, further k-points of its own for the field's response, spin-polarised): 3.8 min on 16 vCPUs (AMD EPYC).", "Together these used 12 vCPU-hours."]}}